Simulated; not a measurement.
{"formula": "In2SiF6", "space_group": "Fmmm", "property": "lattice thermal conductivity", "of": {"temperature_K": 300}, "method": {"name": "the phonons' Boltzmann equation by relaxation times, with three-phonon and isotope scattering, and wave-like tunnelling between branches, on forces from r²SCAN+rVV10", "program": "The DFT code and phono3py 4.13, with our own scripts for the force constants", "known_error": "In our tests near 300 K, some in PBEsol, crystals that were too anharmonic for this method or had imaginary modes came out at 0.3 to 4 times the measured value."}, "notes": ["The crystal is taken as perfectly ordered, and any mixing of its elements on one kind of site, as in a solid solution, would usually lower the conductivity, and greatly if their masses differ widely.", "An element's sites are numbered in the order in which the structure lists them.", "Wavevectors q are in the reciprocal axes of the conventional cell.", "The remaining notes are on the crystal's structure and ground state.", "The gap of a halide in r²SCAN+rVV10 is typically 25 to 35% too narrow, by our tests."], "caution": "Some of these results are doubtful; see the notes after them.", "values": {"conductivity_W_per_m_K": null}, "structure": {"cell": {"a": 6.041, "b": 7.084, "c": 13.273}, "sites": [["In", "8i", 0, 0, 0.3417], ["Si", "4a", 0, 0, 0], ["F", "8g", 0.2837, 0, 0], ["F", "16m", 0, 0.1666, 0.0906]], "relaxed_in": "r²SCAN+rVV10", "starting_structure": "a guess, made by putting other elements into another crystal's structure, and relaxing or resizing it with learned potentials"}, "ground_state": {"method": "r²SCAN+rVV10", "program": "dft", "energy_above_hull_meV_per_atom": 0, "magnetic_order": "none"}, "notes_on_the_results": {"notes": ["The conductivity isn't settled, since the fitted force constants give imaginary phonons, among them a long sound wave of 7i cm⁻¹ at q = (1/6, 0, 0) (in the Brillouin zone of Fmmm), moving the atoms mostly along c, with 60% of its kinetic energy on In and 33% on F (22% on F2 and 11% on F1), which may be the fit's error or a real instability.", "With the imaginary modes simply left out, phono3py gives 1.1 W/(m K) at 300 K, as a mean over directions, with principal values from 0.52 to 1.4. That is by relaxation times and tunnelling, and without four-phonon scattering. It may be far off, and counts as no value. In our test in DFT, five real crystals with modes of up to 110i cm⁻¹ came out at 0.3 to 1.9 times their measured conductivities.", "In its harmonic spectrum, by frozen waves, a mode at Γ or on the zone's boundary is too soft, beside the calculation's noise, to be sure of its frequency or that it's real.", "The remaining notes are on the crystal's structure and ground state.", "The crystal's relaxation began in space group C2/m with 9 atoms in the primitive cell, and ended within 0.03 Å of the higher symmetry of space group Fmmm."]}, "run_times": {"this_property": ["Drawing of randomly displaced supercells: 2 s on 4 vCPUs (AMD EPYC).", "r²SCAN+rVV10 single point, 62 runs: from 6 s (27 atoms, 18 k-points) to 12 s (45 atoms, 2×2×2 k-mesh) on 16 vCPUs (AMD EPYC), summing to 9.3 min.", "r²SCAN+rVV10 single point, 74 runs: from 5 s (27 atoms, 2×2×2 k-mesh) to 18 s (36 atoms, 2×2×2 k-mesh) on 4 vCPUs (AMD EPYC), summing to 14 min.", "r²SCAN DFPT permittivity and Born charges with their ground state (9 atoms, 72 k-points, further k-points of its own for the field's response): 28 s on 16 vCPUs (AMD EPYC).", "phono3py, harmonic phonons, after a fit of force constants to given forces (9 atoms, 1,260 q-points): 26 s on 16 vCPUs (Intel Xeon).", "phono3py, phonon Boltzmann transport by relaxation times with three-phonon scattering, after a fit of force constants to given forces (9 atoms, 1,260 q-points): 3.2 min on 16 vCPUs (AMD EPYC).", "Together these used 4.5 vCPU-hours."]}}